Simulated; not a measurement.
{"material": "amorphous B₀.₉Nb₀.₁O₁.₆ on GaN", "family": "amorphous insulators on GaN and silicon carbide", "design": {"channel": "GaN", "host": "B", "guest": "Nb", "share": 0.1, "nitrogen": 0}, "what": "one periodic stack of amorphous B₀.₉Nb₀.₁O₁.₆ and GaN(0001), with two interfaces", "formula": "Ga120Nb5B45H18N120O89", "method": "Quenched from the melt with the learned potential PET-MAD, and partly relaxed in r²SCAN with the channel's inner planes held. The barriers use this stack's line-up, HSE06 edges for the channel, and dielectric-dependent PBE0 edges for the vibrating glass. The channel is two mirrored halves, whose backs are capped with hydrogen and face each other across a gap.", "check_against_measurements": {"summary": "Barriers for holes were compared with 18 photoemission values from three groups, mostly of simple oxides on GaN. A change of insulator within one group's values was 0.63 eV off, against 1.03 eV for predicting no change, but among the metal oxides alone it was hardly better than predicting no change. Barriers for electrons failed the same check (1.6 eV off, no better than no change), and oxynitrides, the interface's own dipole and the other properties are unchecked.", "properties": {"barrier for holes": {"bar": "missed, with an error in a change of 0.63 eV, where 0.5 was allowed and predicting no change gives 1.03", "least_change_taken_as_resolved": "0.65 eV"}}, "failed": {"barrier for electrons": "an error in a change of 1.63 eV, against a bar of 0.50 and 1.60 for predicting no change"}}, "known_limit": "Against 12 measured cases on GaN and SiC, ten of this method's conduction edges were within about 0.8 eV, as often high as low. MgO's was about 3 eV too low, and that of an oxide of Al and Ti 1.5 eV too high. So a change in the barrier for electrons between insulators was no better than predicting none.", "caveats": ["By our own rule, a cell is partly crystallised if its cations' strongest Bragg peak is over half a perfect crystal's. Glassy ones have 0.15 to 0.4 of it, and some lie between.", "The hybrid's gaps of these glasses can miss those of real films by about 2 eV either way. Silica's is 9.9 eV against a measured 8.9 (Afanas'ev and Stesmans, 2000), and MgO's barriers on GaN are 2.3 eV for holes and 0.1 for electrons, against a measured 1.2 and 2.8 (Supardan and colleagues, 2019)."], "quench_ps": 13.8, "partly_crystallised": false, "strongest_bragg_peak_of_the_cations": 0.141, "barriers_ev": {"electrons": 2.023, "holes": 2.787}, "r2scan_gap_at_one_k_point_ev": 2.401, "largest_force_left_ev_angstrom": 0.055, "structure_from_learned_potential": {"lattice_angstrom": [[9.567, 5.524, 0.0], [-9.567, 5.524, 0.0], [0.0, 0.0, 47.686]], "sites_fractional": [["Ga", 0.9958, 0.4972, 0.5893], ["Ga", 0.1672, 0.8285, 0.5864], ["Ga", 0.0013, 0.9916, 0.59], ["Ga", 0.1653, 0.3247, 0.589], ["Ga", 0.3309, 0.6602, 0.5873], ["Ga", 0.3307, 0.1605, 0.5877], ["Ga", 0.5081, 0.4986, 0.5874], ["Ga", 0.6647, 0.8315, 0.5897], ["Ga", 0.495, 0.9927, 0.5901], ["Ga", 0.6683, 0.3317, 0.59], ["Ga", 0.8319, 0.6655, 0.5845], ["Ga", 0.8328, 0.1642, 0.5831], ["N", 0.1626, 0.6577, 0.5742], ["N", 0.3343, 0.9958, 0.5741], ["N", 0.1628, 0.1579, 0.5747], ["N", 0.3346, 0.493, 0.5762], ["N", 0.4992, 0.8294, 0.5752], ["N", 0.5006, 0.3268, 0.5752], ["N", 0.6671, 0.6706, 0.5734], ["N", 0.8354, 0.9973, 0.5764], ["N", 0.6626, 0.1591, 0.5755], ["N", 0.8303, 0.4973, 0.5743], ["N", 0.0014, 0.8297, 0.5736], ["N", 0.0005, 0.3309, 0.5749], ["Ga", 0.1658, 0.6653, 0.5337], ["Ga", 0.3339, 0.9996, 0.5338], ["Ga", 0.166, 0.165, 0.5342], ["Ga", 0.3336, 0.4989, 0.5344], ["Ga", 0.5003, 0.8334, 0.5344], ["Ga", 0.5003, 0.3321, 0.5343], ["Ga", 0.6663, 0.6675, 0.5332], ["Ga", 0.8338, 0.998, 0.5341], ["Ga", 0.6643, 0.1655, 0.5339], ["Ga", 0.8329, 0.4991, 0.5338], ["Ga", 0.0008, 0.8335, 0.5333], ["Ga", 0.0015, 0.3345, 0.5336], ["N", 0.0, 0.5, 0.5205], ["N", 0.1667, 0.8333, 0.5205], ["N", 0.0, 0.0, 0.5205], ["N", 0.1667, 0.3333, 0.5205], ["N", 0.3333, 0.6667, 0.5205], ["N", 0.3333, 0.1667, 0.5205], ["N", 0.5, 0.5, 0.5205], ["N", 0.6667, 0.8333, 0.5205], ["N", 0.5, 0.0, 0.5205], ["N", 0.6667, 0.3333, 0.5205], ["N", 0.8333, 0.6667, 0.5205], ["N", 0.8333, 0.1667, 0.5205], ["Ga", 0.0, 0.5, 0.4794], ["Ga", 0.1667, 0.8333, 0.4794], ["Ga", 0.0, 0.0, 0.4794], ["Ga", 0.1667, 0.3333, 0.4794], ["Ga", 0.3333, 0.6667, 0.4794], ["Ga", 0.3333, 0.1667, 0.4794], ["Ga", 0.5, 0.5, 0.4794], ["Ga", 0.6667, 0.8333, 0.4794], ["Ga", 0.5, 0.0, 0.4794], ["Ga", 0.6667, 0.3333, 0.4794], ["Ga", 0.8333, 0.6667, 0.4794], ["Ga", 0.8333, 0.1667, 0.4794], ["N", 0.1667, 0.6667, 0.466], ["N", 0.3333, 1.0, 0.466], ["N", 0.1667, 0.1667, 0.466], ["N", 0.3333, 0.5, 0.466], ["N", 0.5, 0.8333, 0.466], ["N", 0.5, 0.3333, 0.466], ["N", 0.6667, 0.6667, 0.466], ["N", 0.8333, 1.0, 0.466], ["N", 0.6667, 0.1667, 0.466], ["N", 0.8333, 0.5, 0.466], ["N", 0.0, 0.8333, 0.466], ["N", 1.0, 0.3333, 0.466], ["Ga", 0.1667, 0.6667, 0.425], ["Ga", 0.3333, 1.0, 0.425], ["Ga", 0.1667, 0.1667, 0.425], ["Ga", 0.3333, 0.5, 0.425], ["Ga", 0.5, 0.8333, 0.425], ["Ga", 0.5, 0.3333, 0.425], ["Ga", 0.6667, 0.6667, 0.425], ["Ga", 0.8333, 1.0, 0.425], ["Ga", 0.6667, 0.1667, 0.425], ["Ga", 0.8333, 0.5, 0.425], ["Ga", 0.0, 0.8333, 0.425], ["Ga", 1.0, 0.3333, 0.425], ["N", 0.0, 0.5, 0.4116], ["N", 0.1667, 0.8333, 0.4116], ["N", 0.0, 0.0, 0.4116], ["N", 0.1667, 0.3333, 0.4116], ["N", 0.3333, 0.6667, 0.4116], ["N", 0.3333, 0.1667, 0.4116], ["N", 0.5, 0.5, 0.4116], ["N", 0.6667, 0.8333, 0.4116], ["N", 0.5, 0.0, 0.4116], ["N", 0.6667, 0.3333, 0.4116], ["N", 0.8333, 0.6667, 0.4116], ["N", 0.8333, 0.1667, 0.4116], ["Ga", 0.0, 0.5, 0.3705], ["Ga", 0.1667, 0.8333, 0.3705], ["Ga", 0.0, 0.0, 0.3705], ["Ga", 0.1667, 0.3333, 0.3705], ["Ga", 0.3333, 0.6667, 0.3705], ["Ga", 0.3333, 0.1667, 0.3705], ["Ga", 0.5, 0.5, 0.3705], ["Ga", 0.6667, 0.8333, 0.3705], ["Ga", 0.5, 0.0, 0.3705], ["Ga", 0.6667, 0.3333, 0.3705], ["Ga", 0.8333, 0.6667, 0.3705], ["Ga", 0.8333, 0.1667, 0.3705], ["N", 0.1667, 0.6667, 0.3571], ["N", 0.3333, 1.0, 0.3571], ["N", 0.1667, 0.1667, 0.3571], ["N", 0.3333, 0.5, 0.3571], ["N", 0.5, 0.8333, 0.3571], ["N", 0.5, 0.3333, 0.3571], ["N", 0.6667, 0.6667, 0.3571], ["N", 0.8333, 1.0, 0.3571], ["N", 0.6667, 0.1667, 0.3571], ["N", 0.8333, 0.5, 0.3571], ["N", 0.0, 0.8333, 0.3571], ["N", 1.0, 0.3333, 0.3571], ["H", 0.3333, 1.0, 0.3357], ["H", 0.1667, 0.1667, 0.3357], ["H", 0.3333, 0.5, 0.3357], ["H", 0.5, 0.8333, 0.3357], ["H", 0.6667, 0.6667, 0.3357], ["H", 0.6667, 0.1667, 0.3357], ["H", 0.8333, 0.5, 0.3357], ["H", 0.0, 0.8333, 0.3357], ["H", 1.0, 0.3333, 0.3357], ["Ga", 0.9942, 0.5006, 0.0013], ["Ga", 0.1579, 0.8262, 0.0001], ["Ga", 0.0012, 0.0053, 0.0007], ["Ga", 0.1616, 0.3266, 0.9978], ["Ga", 0.3285, 0.663, 0.0004], ["Ga", 0.3326, 0.1651, 0.0005], ["Ga", 0.497, 0.5058, 0.0027], ["Ga", 0.6661, 0.8396, 0.0022], ["Ga", 0.4931, 0.0028, 0.9987], ["Ga", 0.6687, 0.3363, 0.9992], ["Ga", 0.8306, 0.6711, 0.0004], ["Ga", 0.826, 0.1633, 0.0014], ["N", 0.1623, 0.6632, 0.0144], ["N", 0.3241, 0.9932, 0.0138], ["N", 0.1693, 0.1684, 0.0142], ["N", 0.3241, 0.4944, 0.0136], ["N", 0.4953, 0.8349, 0.0124], ["N", 0.5024, 0.3387, 0.0126], ["N", 0.6667, 0.6722, 0.015], ["N", 0.8332, 0.0017, 0.0151], ["N", 0.6605, 0.1674, 0.0138], ["N", 0.8307, 0.5051, 0.0138], ["N", 0.9962, 0.8356, 0.0132], ["N", 0.9956, 0.333, 0.0121], ["Ga", 0.1662, 0.6665, 0.0547], ["Ga", 0.332, 0.9987, 0.0542], ["Ga", 0.1674, 0.1673, 0.0544], ["Ga", 0.331, 0.4986, 0.0544], ["Ga", 0.4991, 0.8339, 0.054], ["Ga", 0.5007, 0.3338, 0.0541], ["Ga", 0.6675, 0.6677, 0.0552], ["Ga", 0.8339, 0.0002, 0.0551], ["Ga", 0.6655, 0.1666, 0.0543], ["Ga", 0.8327, 0.5006, 0.0546], ["Ga", 0.9998, 0.834, 0.0542], ["Ga", 0.0003, 0.3334, 0.0538], ["N", 0.0, 0.5, 0.0679], ["N", 0.1667, 0.8333, 0.0679], ["N", 0.0, 0.0, 0.0679], ["N", 0.1667, 0.3333, 0.0679], ["N", 0.3333, 0.6667, 0.0679], ["N", 0.3333, 0.1667, 0.0679], ["N", 0.5, 0.5, 0.0679], ["N", 0.6667, 0.8333, 0.0679], ["N", 0.5, 0.0, 0.0679], ["N", 0.6667, 0.3333, 0.0679], ["N", 0.8333, 0.6667, 0.0679], ["N", 0.8333, 0.1667, 0.0679], ["Ga", 0.0, 0.5, 0.1089], ["Ga", 0.1667, 0.8333, 0.1089], ["Ga", 0.0, 0.0, 0.1089], ["Ga", 0.1667, 0.3333, 0.1089], ["Ga", 0.3333, 0.6667, 0.1089], ["Ga", 0.3333, 0.1667, 0.1089], ["Ga", 0.5, 0.5, 0.1089], ["Ga", 0.6667, 0.8333, 0.1089], ["Ga", 0.5, 0.0, 0.1089], ["Ga", 0.6667, 0.3333, 0.1089], ["Ga", 0.8333, 0.6667, 0.1089], ["Ga", 0.8333, 0.1667, 0.1089], ["N", 0.1667, 0.6667, 0.1224], ["N", 0.3333, 1.0, 0.1224], ["N", 0.1667, 0.1667, 0.1224], ["N", 0.3333, 0.5, 0.1224], ["N", 0.5, 0.8333, 0.1224], ["N", 0.5, 0.3333, 0.1224], ["N", 0.6667, 0.6667, 0.1224], ["N", 0.8333, 1.0, 0.1224], ["N", 0.6667, 0.1667, 0.1224], ["N", 0.8333, 0.5, 0.1224], ["N", 0.0, 0.8333, 0.1224], ["N", 1.0, 0.3333, 0.1224], ["Ga", 0.1667, 0.6667, 0.1634], ["Ga", 0.3333, 1.0, 0.1634], ["Ga", 0.1667, 0.1667, 0.1634], ["Ga", 0.3333, 0.5, 0.1634], ["Ga", 0.5, 0.8333, 0.1634], ["Ga", 0.5, 0.3333, 0.1634], ["Ga", 0.6667, 0.6667, 0.1634], ["Ga", 0.8333, 1.0, 0.1634], ["Ga", 0.6667, 0.1667, 0.1634], ["Ga", 0.8333, 0.5, 0.1634], ["Ga", 0.0, 0.8333, 0.1634], ["Ga", 1.0, 0.3333, 0.1634], ["N", 0.0, 0.5, 0.1768], ["N", 0.1667, 0.8333, 0.1768], ["N", 0.0, 0.0, 0.1768], ["N", 0.1667, 0.3333, 0.1768], ["N", 0.3333, 0.6667, 0.1768], ["N", 0.3333, 0.1667, 0.1768], ["N", 0.5, 0.5, 0.1768], ["N", 0.6667, 0.8333, 0.1768], ["N", 0.5, 0.0, 0.1768], ["N", 0.6667, 0.3333, 0.1768], ["N", 0.8333, 0.6667, 0.1768], ["N", 0.8333, 0.1667, 0.1768], ["Ga", 0.0, 0.5, 0.2179], ["Ga", 0.1667, 0.8333, 0.2179], ["Ga", 0.0, 0.0, 0.2179], ["Ga", 0.1667, 0.3333, 0.2179], ["Ga", 0.3333, 0.6667, 0.2179], ["Ga", 0.3333, 0.1667, 0.2179], ["Ga", 0.5, 0.5, 0.2179], ["Ga", 0.6667, 0.8333, 0.2179], ["Ga", 0.5, 0.0, 0.2179], ["Ga", 0.6667, 0.3333, 0.2179], ["Ga", 0.8333, 0.6667, 0.2179], ["Ga", 0.8333, 0.1667, 0.2179], ["N", 0.1667, 0.6667, 0.2313], ["N", 0.3333, 1.0, 0.2313], ["N", 0.1667, 0.1667, 0.2313], ["N", 0.3333, 0.5, 0.2313], ["N", 0.5, 0.8333, 0.2313], ["N", 0.5, 0.3333, 0.2313], ["N", 0.6667, 0.6667, 0.2313], ["N", 0.8333, 1.0, 0.2313], ["N", 0.6667, 0.1667, 0.2313], ["N", 0.8333, 0.5, 0.2313], ["N", 0.0, 0.8333, 0.2313], ["N", 1.0, 0.3333, 0.2313], ["H", 0.3333, 1.0, 0.2527], ["H", 0.1667, 0.1667, 0.2527], ["H", 0.3333, 0.5, 0.2527], ["H", 0.5, 0.8333, 0.2527], ["H", 0.6667, 0.6667, 0.2527], ["H", 0.6667, 0.1667, 0.2527], ["H", 0.8333, 0.5, 0.2527], ["H", 0.0, 0.8333, 0.2527], ["H", 1.0, 0.3333, 0.2527], ["O", 0.4806, 0.0618, 0.6985], ["B", 0.6172, 0.3335, 0.7396], ["O", 0.3465, 0.0852, 0.8757], ["O", 0.1695, 0.8115, 0.6246], ["O", 0.8906, 0.9576, 0.8864], ["O", 0.851, 0.8124, 0.8175], ["B", 0.0634, 0.2436, 0.8188], ["B", 0.9391, 0.8087, 0.6387], ["O", 0.9839, 0.8191, 0.7307], ["B", 0.2709, 0.2926, 0.753], ["O", 0.3875, 0.7263, 0.9187], ["O", 0.2639, 0.2072, 0.848], ["O", 0.1273, 0.8221, 0.8452], ["O", 0.3142, 0.6675, 0.6255], ["O", 0.5113, 0.5952, 0.968], ["O", 0.5752, 0.0498, 0.7856], ["O", 0.6656, 0.8191, 0.6281], ["O", 0.6603, 0.474, 0.7347], ["O", 0.5843, 0.2744, 0.8338], ["O", 0.4679, 0.8333, 0.8749], ["O", 0.7243, 0.9395, 0.8142], ["O", 0.7676, 0.5092, 0.8264], ["O", 0.5474, 0.5094, 0.9217], ["B", 0.1894, 0.6242, 0.6871], ["O", 0.1378, 0.2763, 0.6252], ["O", 0.1718, 0.3689, 0.6706], ["B", 0.4024, 0.8275, 0.9002], ["O", 0.6764, 0.7461, 0.901], ["B", 0.1963, 0.1224, 0.8256], ["B", 0.1158, 0.3741, 0.6955], ["O", 0.2875, 0.6363, 0.9635], ["O", 0.2989, 0.0256, 0.6685], ["O", 0.3582, 0.9042, 0.8286], ["O", 0.915, 0.3039, 0.881], ["O", 0.7186, 0.563, 0.8707], ["O", 0.9172, 0.3738, 0.8332], ["O", 0.1089, 0.6756, 0.673], ["B", 0.9482, 0.6812, 0.7292], ["O", 0.3464, 0.9095, 0.904], ["O", 0.4091, 0.5611, 0.8649], ["B", 0.8288, 0.409, 0.9464], ["B", 0.9114, 0.8089, 0.7926], ["O", 0.9617, 0.4613, 0.6264], ["B", 0.0631, 0.1539, 0.9488], ["O", 0.7124, 0.3483, 0.9615], ["O", 0.1468, 0.643, 0.9275], ["O", 0.0187, 0.2368, 0.8461], ["B", 0.7004, 0.8987, 0.6517], ["O", 0.8264, 0.6846, 0.6245], ["B", 0.3959, 0.3132, 0.7097], ["O", 0.9877, 0.9345, 0.6271], ["O", 0.7915, 0.676, 0.961], ["B", 0.0441, 0.1623, 0.7302], ["O", 0.4432, 0.3346, 0.8786], ["B", 0.2755, 0.6691, 0.9373], ["O", 0.1376, 0.2834, 0.9603], ["B", 0.9899, 0.4119, 0.808], ["O", 0.3401, 0.3631, 0.729], ["B", 0.6474, 0.2283, 0.8528], ["O", 0.0033, 0.0289, 0.963], ["B", 0.7668, 0.8602, 0.8276], ["O", 0.712, 0.1182, 0.6943], ["Nb", 0.3625, 0.6904, 0.8492], ["O", 0.447, 0.1385, 0.9212], ["B", 0.9542, 0.9116, 0.7437], ["O", 0.7094, 0.3129, 0.626], ["O", 0.6608, 0.2625, 0.7231], ["O", 0.9468, 0.6099, 0.8615], ["O", 0.3474, 0.3149, 0.777], ["O", 0.2091, 0.1803, 0.6626], ["B", 0.244, 0.9204, 0.8308], ["O", 0.6998, 0.3007, 0.8775], ["B", 0.9964, 0.6921, 0.6796], ["B", 0.9104, 0.0403, 0.9097], ["O", 0.9226, 0.6242, 0.7029], ["O", 0.9673, 0.7214, 0.7925], ["O", 0.1684, 0.6302, 0.8522], ["B", 0.9694, 0.6135, 0.7788], ["Nb", 0.6513, 0.6844, 0.9433], ["O", 0.1326, 0.2064, 0.7532], ["B", 0.761, 0.0105, 0.9501], ["O", 0.9591, 0.5127, 0.9603], ["O", 0.1306, 0.5032, 0.7022], ["B", 0.431, 0.1075, 0.95], ["O", 0.6854, 0.8376, 0.6778], ["B", 0.6183, 0.1488, 0.7061], ["O", 0.0372, 0.1364, 0.9197], ["B", 0.6377, 0.3997, 0.8203], ["Nb", 0.3104, 0.8072, 0.6455], ["B", 0.4784, 0.3349, 0.7794], ["O", 0.4539, 0.7441, 0.8166], ["O", 0.2267, 0.0219, 0.8173], ["O", 0.7857, 0.0114, 0.9221], ["B", 0.0811, 0.688, 0.8523], ["O", 0.9132, 0.892, 0.7712], ["Nb", 0.5633, 0.9701, 0.8166], ["B", 0.3767, 0.0886, 0.6922], ["O", 0.5285, 0.2718, 0.7616], ["B", 0.6866, 0.6091, 0.6367], ["O", 0.6874, 0.872, 0.9616], ["O", 0.961, 0.0201, 0.728], ["O", 0.7974, 0.1274, 0.9641], ["B", 0.7631, 0.843, 0.8809], ["O", 0.5787, 0.5108, 0.6225], ["O", 0.4663, 0.9537, 0.6283], ["O", 0.348, 0.1735, 0.7084], ["B", 0.6703, 0.7104, 0.6838], ["O", 0.7562, 0.0419, 0.6499], ["O", 0.6842, 0.6291, 0.6642], ["B", 0.7696, 0.1456, 0.6681], ["O", 0.8401, 0.389, 0.9187], ["O", 0.3267, 0.1363, 0.625], ["O", 0.1004, 0.7615, 0.964], ["B", 0.8168, 0.3294, 0.8928], ["B", 0.2718, 0.1138, 0.6504], ["O", 0.1089, 0.1539, 0.8109], ["O", 0.6489, 0.6547, 0.7104], ["O", 0.6435, 0.1071, 0.8469], ["B", 0.3839, 0.0478, 0.9005], ["B", 0.8151, 0.5626, 0.8523], ["O", 0.3654, 0.1666, 0.9635], ["O", 0.0591, 0.3403, 0.8007], ["B", 0.9485, 0.3041, 0.8535], ["O", 0.996, 0.5181, 0.7923], ["O", 0.95, 0.5989, 0.7504], ["O", 0.8476, 0.2811, 0.6594], ["B", 0.6087, 0.5161, 0.713], ["O", 0.4761, 0.023, 0.9611], ["O", 0.9729, 0.7827, 0.6644], ["O", 0.5113, 0.4107, 0.6955], ["B", 0.3504, 0.2058, 0.8677], ["Nb", 0.5452, 0.5262, 0.8837], ["O", 0.042, 0.2559, 0.7118], ["O", 0.5599, 0.418, 0.8007], ["B", 0.1726, 0.2741, 0.6521], ["B", 0.8395, 0.3544, 0.6367], ["O", 0.7122, 0.8093, 0.8544], ["B", 0.0709, 0.6457, 0.95], ["O", 0.3249, 0.717, 0.6813]]}, "structure_after_r2scan": {"lattice_angstrom": [[9.567, 5.524, 0.0], [-9.567, 5.524, 0.0], [0.0, 0.0, 47.686]], "sites_fractional": [["Ga", 0.9979, 0.4998, 0.589], ["Ga", 0.1694, 0.8307, 0.5869], ["Ga", 0.0028, 0.9931, 0.5904], ["Ga", 0.1656, 0.3262, 0.5892], ["Ga", 0.3327, 0.6625, 0.5874], ["Ga", 0.3329, 0.1633, 0.588], ["Ga", 0.5095, 0.5005, 0.5877], ["Ga", 0.667, 0.835, 0.5896], ["Ga", 0.4973, 0.9953, 0.5897], ["Ga", 0.6705, 0.3334, 0.5897], ["Ga", 0.8334, 0.6668, 0.5847], ["Ga", 0.8344, 0.1657, 0.5839], ["N", 0.1651, 0.6606, 0.5743], ["N", 0.3358, 0.9984, 0.5744], ["N", 0.1642, 0.1598, 0.575], ["N", 0.3356, 0.4945, 0.5765], ["N", 0.5008, 0.8313, 0.5751], ["N", 0.5027, 0.3295, 0.5753], ["N", 0.6688, 0.6727, 0.5736], ["N", 0.8378, 0.9995, 0.5762], ["N", 0.6647, 0.1611, 0.5754], ["N", 0.8321, 0.4994, 0.5741], ["N", 0.0032, 0.8311, 0.5739], ["N", 0.0014, 0.3329, 0.5751], ["Ga", 0.166, 0.6658, 0.5338], ["Ga", 0.334, 0.0, 0.534], ["Ga", 0.1661, 0.1652, 0.5344], ["Ga", 0.3337, 0.4991, 0.5346], ["Ga", 0.5004, 0.8336, 0.5343], ["Ga", 0.5005, 0.3325, 0.5344], ["Ga", 0.6665, 0.6678, 0.5334], ["Ga", 0.8342, 0.9986, 0.5342], ["Ga", 0.6648, 0.1657, 0.534], ["Ga", 0.8331, 0.4995, 0.5337], ["Ga", 0.0011, 0.8338, 0.5335], ["Ga", 0.0013, 0.3345, 0.5338], ["N", 0.0, 0.5, 0.5205], ["N", 0.1667, 0.8333, 0.5205], ["N", 0.0, 0.0, 0.5205], ["N", 0.1667, 0.3333, 0.5205], ["N", 0.3333, 0.6667, 0.5205], ["N", 0.3333, 0.1667, 0.5205], ["N", 0.5, 0.5, 0.5205], ["N", 0.6667, 0.8333, 0.5205], ["N", 0.5, 0.0, 0.5205], ["N", 0.6667, 0.3333, 0.5205], ["N", 0.8333, 0.6667, 0.5205], ["N", 0.8333, 0.1667, 0.5205], ["Ga", 0.0, 0.5, 0.4794], ["Ga", 0.1667, 0.8333, 0.4794], ["Ga", 0.0, 0.0, 0.4794], ["Ga", 0.1667, 0.3333, 0.4794], ["Ga", 0.3333, 0.6667, 0.4794], ["Ga", 0.3333, 0.1667, 0.4794], ["Ga", 0.5, 0.5, 0.4794], ["Ga", 0.6667, 0.8333, 0.4794], ["Ga", 0.5, 0.0, 0.4794], ["Ga", 0.6667, 0.3333, 0.4794], ["Ga", 0.8333, 0.6667, 0.4794], ["Ga", 0.8333, 0.1667, 0.4794], ["N", 0.1667, 0.6667, 0.466], ["N", 0.3333, 1.0, 0.466], ["N", 0.1667, 0.1667, 0.466], ["N", 0.3333, 0.5, 0.466], ["N", 0.5, 0.8333, 0.466], ["N", 0.5, 0.3333, 0.466], ["N", 0.6667, 0.6667, 0.466], ["N", 0.8333, 1.0, 0.466], ["N", 0.6667, 0.1667, 0.466], ["N", 0.8333, 0.5, 0.466], ["N", 0.0, 0.8333, 0.466], ["N", 1.0, 0.3333, 0.466], ["Ga", 0.1667, 0.6667, 0.425], ["Ga", 0.3333, 1.0, 0.425], ["Ga", 0.1667, 0.1667, 0.425], ["Ga", 0.3333, 0.5, 0.425], ["Ga", 0.5, 0.8333, 0.425], ["Ga", 0.5, 0.3333, 0.425], ["Ga", 0.6667, 0.6667, 0.425], ["Ga", 0.8333, 1.0, 0.425], ["Ga", 0.6667, 0.1667, 0.425], ["Ga", 0.8333, 0.5, 0.425], ["Ga", 0.0, 0.8333, 0.425], ["Ga", 1.0, 0.3333, 0.425], ["N", 0.0, 0.5, 0.4116], ["N", 0.1667, 0.8333, 0.4116], ["N", 0.0, 0.0, 0.4116], ["N", 0.1667, 0.3333, 0.4116], ["N", 0.3333, 0.6667, 0.4116], ["N", 0.3333, 0.1667, 0.4116], ["N", 0.5, 0.5, 0.4116], ["N", 0.6667, 0.8333, 0.4116], ["N", 0.5, 0.0, 0.4116], ["N", 0.6667, 0.3333, 0.4116], ["N", 0.8333, 0.6667, 0.4116], ["N", 0.8333, 0.1667, 0.4116], ["Ga", 0.0, 0.5, 0.3705], ["Ga", 0.1667, 0.8333, 0.3705], ["Ga", 0.0, 0.0, 0.3705], ["Ga", 0.1667, 0.3333, 0.3705], ["Ga", 0.3333, 0.6667, 0.3705], ["Ga", 0.3333, 0.1667, 0.3705], ["Ga", 0.5, 0.5, 0.3705], ["Ga", 0.6667, 0.8333, 0.3705], ["Ga", 0.5, 0.0, 0.3705], ["Ga", 0.6667, 0.3333, 0.3705], ["Ga", 0.8333, 0.6667, 0.3705], ["Ga", 0.8333, 0.1667, 0.3705], ["N", 0.1667, 0.6667, 0.3571], ["N", 0.3333, 1.0, 0.3571], ["N", 0.1667, 0.1667, 0.3571], ["N", 0.3333, 0.5, 0.3571], ["N", 0.5, 0.8333, 0.3571], ["N", 0.5, 0.3333, 0.3571], ["N", 0.6667, 0.6667, 0.3571], ["N", 0.8333, 1.0, 0.3571], ["N", 0.6667, 0.1667, 0.3571], ["N", 0.8333, 0.5, 0.3571], ["N", 0.0, 0.8333, 0.3571], ["N", 1.0, 0.3333, 0.3571], ["H", 0.3333, 1.0, 0.3357], ["H", 0.1667, 0.1667, 0.3357], ["H", 0.3333, 0.5, 0.3357], ["H", 0.5, 0.8333, 0.3357], ["H", 0.6667, 0.6667, 0.3357], ["H", 0.6667, 0.1667, 0.3357], ["H", 0.8333, 0.5, 0.3357], ["H", 0.0, 0.8333, 0.3357], ["H", 1.0, 0.3333, 0.3357], ["Ga", 0.9966, 0.5026, 0.0016], ["Ga", 0.1616, 0.8301, 0.0001], ["Ga", 0.0042, 0.0083, 0.0004], ["Ga", 0.1637, 0.3294, 0.9985], ["Ga", 0.3334, 0.6694, 0.9997], ["Ga", 0.3347, 0.1675, 0.0004], ["Ga", 0.4993, 0.5055, 0.0017], ["Ga", 0.6685, 0.842, 0.0017], ["Ga", 0.4961, 0.0067, 0.9983], ["Ga", 0.6738, 0.3385, 0.9988], ["Ga", 0.8331, 0.6731, 0.001], ["Ga", 0.8272, 0.1638, 0.0015], ["N", 0.1657, 0.6652, 0.0138], ["N", 0.3271, 0.9961, 0.0137], ["N", 0.1718, 0.171, 0.0144], ["N", 0.3285, 0.4995, 0.0128], ["N", 0.4997, 0.8398, 0.0125], ["N", 0.5061, 0.3401, 0.0123], ["N", 0.6672, 0.6736, 0.0144], ["N", 0.8358, 0.0026, 0.015], ["N", 0.6633, 0.1699, 0.0138], ["N", 0.8338, 0.5075, 0.014], ["N", 0.9992, 0.8381, 0.0132], ["N", 0.9969, 0.3344, 0.0123], ["Ga", 0.1669, 0.6667, 0.0545], ["Ga", 0.3326, 0.9992, 0.0542], ["Ga", 0.1677, 0.1673, 0.0545], ["Ga", 0.3317, 0.4994, 0.054], ["Ga", 0.4999, 0.835, 0.0539], ["Ga", 0.5013, 0.334, 0.0539], ["Ga", 0.6672, 0.6679, 0.055], ["Ga", 0.8341, 0.0002, 0.0551], ["Ga", 0.6655, 0.1668, 0.0543], ["Ga", 0.8328, 0.5006, 0.0547], ["Ga", 0.0003, 0.8345, 0.0542], ["Ga", 1.0, 0.3333, 0.054], ["N", 0.0, 0.5, 0.0679], ["N", 0.1667, 0.8333, 0.0679], ["N", 0.0, 0.0, 0.0679], ["N", 0.1667, 0.3333, 0.0679], ["N", 0.3333, 0.6667, 0.0679], ["N", 0.3333, 0.1667, 0.0679], ["N", 0.5, 0.5, 0.0679], ["N", 0.6667, 0.8333, 0.0679], ["N", 0.5, 0.0, 0.0679], ["N", 0.6667, 0.3333, 0.0679], ["N", 0.8333, 0.6667, 0.0679], ["N", 0.8333, 0.1667, 0.0679], ["Ga", 0.0, 0.5, 0.1089], ["Ga", 0.1667, 0.8333, 0.1089], ["Ga", 0.0, 0.0, 0.1089], ["Ga", 0.1667, 0.3333, 0.1089], ["Ga", 0.3333, 0.6667, 0.1089], ["Ga", 0.3333, 0.1667, 0.1089], ["Ga", 0.5, 0.5, 0.1089], ["Ga", 0.6667, 0.8333, 0.1089], ["Ga", 0.5, 0.0, 0.1089], ["Ga", 0.6667, 0.3333, 0.1089], ["Ga", 0.8333, 0.6667, 0.1089], ["Ga", 0.8333, 0.1667, 0.1089], ["N", 0.1667, 0.6667, 0.1224], ["N", 0.3333, 1.0, 0.1224], ["N", 0.1667, 0.1667, 0.1224], ["N", 0.3333, 0.5, 0.1224], ["N", 0.5, 0.8333, 0.1224], ["N", 0.5, 0.3333, 0.1224], ["N", 0.6667, 0.6667, 0.1224], ["N", 0.8333, 1.0, 0.1224], ["N", 0.6667, 0.1667, 0.1224], ["N", 0.8333, 0.5, 0.1224], ["N", 0.0, 0.8333, 0.1224], ["N", 1.0, 0.3333, 0.1224], ["Ga", 0.1667, 0.6667, 0.1634], ["Ga", 0.3333, 1.0, 0.1634], ["Ga", 0.1667, 0.1667, 0.1634], ["Ga", 0.3333, 0.5, 0.1634], ["Ga", 0.5, 0.8333, 0.1634], ["Ga", 0.5, 0.3333, 0.1634], ["Ga", 0.6667, 0.6667, 0.1634], ["Ga", 0.8333, 1.0, 0.1634], ["Ga", 0.6667, 0.1667, 0.1634], ["Ga", 0.8333, 0.5, 0.1634], ["Ga", 0.0, 0.8333, 0.1634], ["Ga", 1.0, 0.3333, 0.1634], ["N", 0.0, 0.5, 0.1768], ["N", 0.1667, 0.8333, 0.1768], ["N", 0.0, 0.0, 0.1768], ["N", 0.1667, 0.3333, 0.1768], ["N", 0.3333, 0.6667, 0.1768], ["N", 0.3333, 0.1667, 0.1768], ["N", 0.5, 0.5, 0.1768], ["N", 0.6667, 0.8333, 0.1768], ["N", 0.5, 0.0, 0.1768], ["N", 0.6667, 0.3333, 0.1768], ["N", 0.8333, 0.6667, 0.1768], ["N", 0.8333, 0.1667, 0.1768], ["Ga", 0.0, 0.5, 0.2179], ["Ga", 0.1667, 0.8333, 0.2179], ["Ga", 0.0, 0.0, 0.2179], ["Ga", 0.1667, 0.3333, 0.2179], ["Ga", 0.3333, 0.6667, 0.2179], ["Ga", 0.3333, 0.1667, 0.2179], ["Ga", 0.5, 0.5, 0.2179], ["Ga", 0.6667, 0.8333, 0.2179], ["Ga", 0.5, 0.0, 0.2179], ["Ga", 0.6667, 0.3333, 0.2179], ["Ga", 0.8333, 0.6667, 0.2179], ["Ga", 0.8333, 0.1667, 0.2179], ["N", 0.1667, 0.6667, 0.2313], ["N", 0.3333, 1.0, 0.2313], ["N", 0.1667, 0.1667, 0.2313], ["N", 0.3333, 0.5, 0.2313], ["N", 0.5, 0.8333, 0.2313], ["N", 0.5, 0.3333, 0.2313], ["N", 0.6667, 0.6667, 0.2313], ["N", 0.8333, 1.0, 0.2313], ["N", 0.6667, 0.1667, 0.2313], ["N", 0.8333, 0.5, 0.2313], ["N", 0.0, 0.8333, 0.2313], ["N", 1.0, 0.3333, 0.2313], ["H", 0.3333, 1.0, 0.2527], ["H", 0.1667, 0.1667, 0.2527], ["H", 0.3333, 0.5, 0.2527], ["H", 0.5, 0.8333, 0.2527], ["H", 0.6667, 0.6667, 0.2527], ["H", 0.6667, 0.1667, 0.2527], ["H", 0.8333, 0.5, 0.2527], ["H", 0.0, 0.8333, 0.2527], ["H", 1.0, 0.3333, 0.2527], ["O", 0.4927, 0.0875, 0.7003], ["B", 0.648, 0.3617, 0.7401], ["O", 0.4179, 0.1225, 0.8729], ["O", 0.178, 0.8195, 0.625], ["O", 0.9043, 0.9879, 0.8843], ["O", 0.9094, 0.834, 0.8194], ["B", 0.1176, 0.2771, 0.8202], ["B", 0.9422, 0.8088, 0.6389], ["O", 0.0204, 0.8381, 0.7318], ["B", 0.313, 0.3307, 0.7551], ["O", 0.4044, 0.7365, 0.9141], ["O", 0.3228, 0.2393, 0.8471], ["O", 0.2089, 0.8693, 0.842], ["O", 0.3223, 0.6748, 0.6256], ["O", 0.5203, 0.5747, 0.965], ["O", 0.6594, 0.0824, 0.7813], ["O", 0.6747, 0.8377, 0.6279], ["O", 0.6908, 0.5021, 0.7351], ["O", 0.6535, 0.3015, 0.8291], ["O", 0.5158, 0.8632, 0.8734], ["O", 0.7862, 0.9624, 0.8147], ["O", 0.8225, 0.5439, 0.8252], ["O", 0.596, 0.5229, 0.9175], ["B", 0.2076, 0.6402, 0.6882], ["O", 0.1296, 0.2793, 0.6255], ["O", 0.1744, 0.3816, 0.6701], ["B", 0.4395, 0.8505, 0.8977], ["O", 0.7101, 0.7649, 0.9007], ["B", 0.254, 0.1586, 0.8243], ["B", 0.1353, 0.3912, 0.6967], ["O", 0.347, 0.6889, 0.962], ["O", 0.3123, 0.0488, 0.6696], ["O", 0.4371, 0.9647, 0.8222], ["O", 0.9672, 0.3394, 0.882], ["O", 0.7991, 0.602, 0.8713], ["O", 0.9747, 0.4098, 0.8341], ["O", 0.1239, 0.6875, 0.674], ["B", 0.9764, 0.698, 0.731], ["O", 0.3957, 0.941, 0.903], ["O", 0.4688, 0.5831, 0.8624], ["B", 0.8471, 0.4169, 0.9464], ["B", 0.9739, 0.8398, 0.7943], ["O", 0.9679, 0.4749, 0.6263], ["B", 0.0676, 0.164, 0.9492], ["O", 0.7306, 0.3553, 0.9616], ["O", 0.1696, 0.6499, 0.9288], ["O", 0.0742, 0.2716, 0.8474], ["B", 0.717, 0.9201, 0.6511], ["O", 0.8282, 0.6863, 0.6246], ["B", 0.425, 0.3469, 0.7107], ["O", 0.9916, 0.935, 0.6275], ["O", 0.8063, 0.6816, 0.9615], ["B", 0.0862, 0.1883, 0.7324], ["O", 0.5263, 0.3732, 0.8713], ["B", 0.3061, 0.6923, 0.936], ["O", 0.1404, 0.2929, 0.9611], ["B", 0.0477, 0.4466, 0.809], ["O", 0.379, 0.4016, 0.731], ["B", 0.7103, 0.2549, 0.8492], ["O", 0.0088, 0.0372, 0.9628], ["B", 0.8175, 0.8755, 0.8279], ["O", 0.7177, 0.1292, 0.694], ["Nb", 0.429, 0.7164, 0.8477], ["O", 0.4608, 0.1613, 0.9215], ["B", 0.0028, 0.9371, 0.7454], ["O", 0.7162, 0.3197, 0.6257], ["O", 0.6842, 0.2876, 0.7227], ["O", 0.0209, 0.657, 0.8559], ["O", 0.3932, 0.3582, 0.7788], ["O", 0.2101, 0.1915, 0.6628], ["B", 0.3184, 0.9693, 0.8263], ["O", 0.7472, 0.3206, 0.8749], ["B", 0.0093, 0.7005, 0.6807], ["B", 0.9176, 0.0572, 0.9094], ["O", 0.9421, 0.6382, 0.7049], ["O", 0.0368, 0.7586, 0.7932], ["O", 0.2381, 0.6686, 0.8477], ["B", 0.0204, 0.6419, 0.7798], ["Nb", 0.6654, 0.683, 0.9427], ["O", 0.1762, 0.2373, 0.7551], ["B", 0.7632, 0.0079, 0.95], ["O", 0.9762, 0.5219, 0.9606], ["O", 0.1538, 0.5212, 0.7038], ["B", 0.436, 0.1205, 0.9498], ["O", 0.7112, 0.8638, 0.6775], ["B", 0.6327, 0.1703, 0.7065], ["O", 0.0417, 0.152, 0.9202], ["B", 0.695, 0.4316, 0.8191], ["Nb", 0.3202, 0.8151, 0.6454], ["B", 0.5217, 0.3712, 0.7811], ["O", 0.5163, 0.7784, 0.815], ["O", 0.2904, 0.0662, 0.8138], ["O", 0.7906, 0.015, 0.922], ["B", 0.1562, 0.7326, 0.8478], ["O", 0.9722, 0.9234, 0.7735], ["Nb", 0.6301, 0.0036, 0.8131], ["B", 0.3909, 0.116, 0.6929], ["O", 0.5662, 0.3035, 0.7631], ["B", 0.6885, 0.6153, 0.6368], ["O", 0.6919, 0.8681, 0.9611], ["O", 0.0106, 0.0457, 0.7299], ["O", 0.7951, 0.1223, 0.9645], ["B", 0.7892, 0.8612, 0.8801], ["O", 0.5789, 0.517, 0.6231], ["O", 0.4735, 0.9624, 0.6282], ["O", 0.365, 0.2065, 0.7078], ["B", 0.6919, 0.7349, 0.6836], ["O", 0.7702, 0.0634, 0.6492], ["O", 0.6866, 0.6458, 0.6637], ["B", 0.7793, 0.163, 0.6682], ["O", 0.8615, 0.3983, 0.9188], ["O", 0.3316, 0.151, 0.6254], ["O", 0.1179, 0.7715, 0.9634], ["B", 0.8578, 0.3515, 0.8922], ["B", 0.2783, 0.1295, 0.6511], ["O", 0.159, 0.1853, 0.8117], ["O", 0.6828, 0.6846, 0.7104], ["O", 0.7166, 0.1386, 0.8436], ["B", 0.4295, 0.0779, 0.8992], ["B", 0.8846, 0.6036, 0.85], ["O", 0.361, 0.17, 0.9631], ["O", 0.1175, 0.3758, 0.802], ["B", 0.0036, 0.3389, 0.8546], ["O", 0.0533, 0.55, 0.7926], ["O", 0.9764, 0.616, 0.7525], ["O", 0.8545, 0.3001, 0.6606], ["B", 0.6402, 0.5453, 0.7135], ["O", 0.4852, 0.0396, 0.961], ["O", 0.9752, 0.7799, 0.6645], ["O", 0.5411, 0.4401, 0.6964], ["B", 0.4216, 0.2422, 0.8642], ["Nb", 0.6172, 0.5617, 0.8799], ["O", 0.0748, 0.2777, 0.7143], ["O", 0.6064, 0.4513, 0.8024], ["B", 0.1711, 0.2829, 0.6521], ["B", 0.8467, 0.3674, 0.6368], ["O", 0.746, 0.8098, 0.8534], ["B", 0.0904, 0.6548, 0.9502], ["O", 0.3421, 0.7345, 0.6817]]}, "definitions": "The barrier for holes is the channel's valence edge less the insulator's, and that for electrons is the insulator's conduction edge less the channel's. By our own rule, the glass's valence edge passes over one filled level for every 20 anions, which in oxides usually puts it 0.2 to 0.7 eV under the highest, and with nitrogen can put it further. Its conduction edge passes over up to as many empty levels that are spread over fewer than ten atoms.", "run_times": ["r²SCAN and HSE06 on the channel's crystal (4 atoms): 11 s on 16 vCPUs (Intel Xeon).", "melt, quench and vibrations of the glass with PET-MAD, 6 runs (130 atoms): 2,353 to 3,696 s each on 4 vCPUs (AMD EPYC).", "r²SCAN relaxation of the glass in the DFT code, 6 runs (130 atoms): 389 to 1,082 s each on 16 vCPUs (AMD EPYC, Intel Xeon).", "levels of the glass in the DFT code, once with HSE06 and twice with dielectric-dependent PBE0, 6 runs (130 atoms): 243 to 851 s each on 16 vCPUs (AMD EPYC, Intel Xeon).", "melt and quench of the insulator on the channel with PET-MAD, 10 runs (307 atoms): 897 to 2,189 s each on 16 vCPUs (AMD EPYC, Intel Xeon).", "r²SCAN relaxation of the stack in the DFT code, 10 runs (397 atoms): 556 to 1,227 s each on 16 vCPUs (AMD EPYC, Intel Xeon)."]}